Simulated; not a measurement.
{"formula": "Ca2Si9B36C", "space_group": "Cm", "property": "band gap", "method": {"name": "HSE06, without phonons or spin–orbit coupling", "program": "dft", "known_error": "In our tests HSE06 closed several narrow gaps, of up to 0.3 eV, and an optical one of 0.75 eV. A zero can also be false where the real crystal has a lower symmetry."}, "caution": "The crystal's structure or ground state is in some doubt; see the notes after the results.", "structure": {"cell": {"a": 12.484, "b": 10.083, "c": 8.013, "beta": 105.21}, "sites": [["Ca", "4b", -0.0003, 0.2507, 0.0001], ["Si", "2a", 0.0123, 0, 0.8413], ["Si", "2a", 0.1797, 0, 0.071], ["Si", "2a", 0.3216, 0, 0.9285], ["Si", "2a", 0.4866, 0, 0.1627], ["Si", "2a", 0.7066, 0, 0.5454], ["Si", "4b", 0.2108, 0.1933, 0.2467], ["Si", "4b", 0.2871, 0.1941, 0.7553], ["B", "2a", 0.6274, 0, 0.0666], ["B", "2a", 0.7433, 0, 0.7999], ["B", "2a", 0.7664, 0, 0.2238], ["B", "2a", 0.8753, 0, 0.9453], ["B", "4b", 0.0096, 0.1518, 0.6739], ["B", "4b", 0.037, 0.084, 0.4781], ["B", "4b", 0.0524, 0.3228, 0.6992], ["B", "4b", 0.0892, 0.2145, 0.375], ["B", "4b", 0.0952, 0.3537, 0.507], ["B", "4b", 0.1289, 0.2002, 0.6075], ["B", "4b", 0.1409, 0.4097, 0.8757], ["B", "4b", 0.2168, 0.3572, 0.0907], ["B", "4b", 0.2844, 0.3552, 0.92], ["B", "4b", 0.3608, 0.4097, 0.1295], ["B", "4b", 0.3676, 0.2062, 0.3942], ["B", "4b", 0.3971, 0.3687, 0.4848], ["B", "4b", 0.4066, 0.2203, 0.6238], ["B", "4b", 0.4458, 0.3252, 0.3002], ["B", "4b", 0.4607, 0.0863, 0.5212], ["B", "4b", 0.4848, 0.1558, 0.324], ["C", "2a", 0.816, 0, 0.4347]], "relaxed_in": "r²SCAN", "starting_structure": "a guess, made by putting other elements into another crystal's structure, and relaxing or resizing it with learned potentials"}, "values": {"band_gap_eV": 0.0}, "ground_state": {"method": "r²SCAN", "program": "dft", "energy_above_hull_meV_per_atom": 21, "band_gap_eV": 0.0, "magnetic_order": "none"}, "notes_on_the_results": {"notes": ["The remaining notes are on the crystal's structure and ground state.", "The ground state's Fermi level lies about 0.3 eV below a gap of about 2.2 eV, with 2 holes between them for every 48 atoms. A functional without exact exchange, or a high symmetry, can spread out a carrier that the real crystal traps."]}, "run_times": {"this_property": ["HSE06 single point with band energies (48 atoms, 36 k-points, bands at 12 k-points): 8.5 min on 32 vCPUs (AMD EPYC)."]}}